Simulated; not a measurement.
{"formula": "ZnSnSb2", "space_group": "I-42d", "property": "point defect", "of": {"defect": "Li on Zn's site"}, "method": {"name": "DD-RSH-CAM supercell at one k-point, with the atoms held where r²SCAN+rVV10 left them after a search in PBEsol, and corrected for its size", "program": "VASP 6.6.1, with our DFT code for the band gap and the permittivities, and pydefect 0.10.1 for the correction", "known_error": "Four deep acceptors' levels were 0.4 to 1.2 eV deeper than measured."}, "notes": ["Those differ slightly, which adds to the error of any difference between the runs, and can by itself fail a check.", "Only the nearest neighbours are listed, so longer bonds may be left out.", "A shallow level's depth isn't the hybrid's own, since the model takes its mass and permittivity from the study in r²SCAN.", "The remaining notes are on the crystal's structure and ground state.", "With spin–orbit coupling a gap in r²SCAN+rVV10 is usually too narrow, so it needn't be nearer the real one than the gap without."], "caution": "Some of these results are doubtful; see the notes after them.", "structure": {"cell": {"a": 6.277, "c": 12.607}, "sites": [["Zn", "4a", 0, 0, 0], ["Sn", "4b", 0, 0, 0.5], ["Sb", "8d", 0.2234, 0.25, 0.125]], "relaxed_in": "r²SCAN+rVV10", "starting_structure": "a calculated one from the Materials Project"}, "values": {"host_band_gap_eV": 0.65, "stable_charges": [0, -1], "transition_levels": [{"charges": "0/-1", "above_valence_band_eV": 0.02, "below_conduction_band_eV": 0.63, "kind": "shallow acceptor"}]}, "ground_state": {"method": "r²SCAN+rVV10", "program": "our DFT code", "energy_above_hull_meV_per_atom": 0, "magnetic_order": "none"}, "notes_on_the_results": {"notes": ["Charges from +1 to −1 were calculated, in a supercell of 48 atoms whose images lie 11.8 Å apart. There, at one mean-value k-point, away from Γ, VASP relaxed six defect structures with PBEsol, and then, with r²SCAN+rVV10, the best at each charge that the defect held. A relaxation stops, often at its first step in the second functional, once it is predicted to gain under 4 meV more in the first or 8 meV in the second, and that gain is counted. One that runs out of steps may have up to 50 meV left. The size correction (after Kumagai and Oba) uses a static permittivity of 15.2 to 15.4 by axis, from our DFT code's perturbation theory with r²SCAN. That functional gives this crystal a direct gap of only 0.26 eV, so the permittivity is a rough one, from a coarse k-mesh that avoids the points of high symmetry.", "VASP then ran DD-RSH-CAM on two of the defect's structures and on the perfect cell, with the atoms held. Those are the states that were stable in r²SCAN or might become so, and the hybrid hasn't tested any other charge. The valence-band top is the perfect cell's highest level, moved by r²SCAN's step from its k-point to the true top, and the gap of 0.6 eV is DD-RSH-CAM's by our DFT code. Spin–orbit coupling is left out, and may narrow that gap by up to a few tenths of an eV. DD-RSH-CAM's share of exact exchange falls from 100% at short range to 6% at long range, which is the inverse of the crystal's electronic permittivity, and is half way between at 0.4 Å.", "As the Fermi level rises through the gap, the defect's charge goes from 0 to −1. (0/−1) is shallow: no deeper state of its hole was found, and a hydrogen-like model with a calculated band mass of 0.28 free-electron masses binds it by roughly 0.016 eV. No positive state was found to be stable in the gap.", "Counting from the valence-band top, the study from r²SCAN+rVV10's energies, in HSE06's gap of 0.6 eV, has (0/−1) shallow, about 0.016 eV from the valence-band top by a hydrogen-like model.", "At a charge of −1, it has 4 Sb at 2.63 Å, where Zn had 4 Sb at 2.63 Å.", "The remaining notes are on the crystal's structure and ground state.", "In r²SCAN+rVV10, a gap as narrow as this crystal's is often half the real one, or less."]}, "run_times": {"this_property": ["Our DFT code, r²SCAN DFPT permittivity and Born charges with their ground state (8 atoms, 147 k-points, 10×10×10 k-mesh for the density and further k-points of its own for the field's response): 1.7 min on 16 vCPUs (AMD EPYC).", "Our DFT code, RPA@r²SCAN dielectric matrix at one q-point with its ground state (8 atoms, 4 k-points, 1,036 empty bands, 150 eV screening cutoff): 26 s on 16 vCPUs (AMD EPYC).", "Our DFT code, DD-RSH-CAM single point (8 atoms, 75 k-points): 55 s on 16 vCPUs (AMD EPYC).", "Our DFT code, DD-RSH-CAM's screened stand-in single point with band energies, 2 runs (8 atoms, 75 k-points, bands at 3 k-points): 88 to 90 s each on 16 vCPUs (AMD EPYC).", "Our DFT code, r²SCAN single point, 2 runs (8 atoms): 7 s (36 k-points) and 10 s (147 k-points) on 4 vCPUs (AMD EPYC).", "Our DFT code, r²SCAN single point with band energies, 5 runs (8 atoms): from 10 s (75 k-points, bands at 4 k-points) to 23 s (5×5×5 k-mesh, bands at 61 k-points) on 4 vCPUs (AMD EPYC), summing to 68 s.", "Our DFT code, HSE06 single point with band energies, 2 runs (8 atoms, 75 k-points, bands at 3 k-points): 73 s to 1.9 min each on 16 vCPUs (AMD EPYC).", "Our DFT code, r²SCAN DFPT permittivity and Born charges with their ground state (8 atoms, 32 k-points): 4.1 min on 4 vCPUs (AMD EPYC).", "Our DFT code, r²SCAN DFPT Γ-point phonons with their ground state (8 atoms, 32 k-points): 21 min on 4 vCPUs (AMD EPYC).", "pydefect, finite-size charge corrections, 6 runs: 2 s each on 4 vCPUs, summing to 12 s.", "Its runs, timed or not, include those on the perfect crystal, and the semilocal search for the defect's structures."]}}